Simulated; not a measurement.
{"formula": "YPtZn11", "space_group": "C2/m", "property": "Bader charges", "method": {"name": "r²SCAN, with Bader's analysis of the density", "program": "our DFT code", "known_error": "In our tests on over 100 crystals, our DFT code's and VASP's mean charges of an element differed by 0.01 e in the median, and by about 0.3 e at most, in perchlorates, where our DFT code's match a calculation with all the electrons."}, "notes": ["Sites are numbered by element in the order of the structure's list, and are given only where an element's atoms differ by 0.05 e or more.", "A Bader charge is not an oxidation state: in a salt it's usually smaller, and in an alloy it also counts how the atoms share the space.", "Our own script averages the atoms' charges, and gives any maximum of the density on a bond between two like atoms of a non-metal or metalloid to those atoms.", "Electrons between the atoms, as in an electride, count as an atom's unless the density has a maximum there.", "The values leave out spin–orbit coupling."], "values": {"mean_charges_e": {"Y": 1.66, "Pt": -1.3, "Zn": -0.03}, "charges_of_unlike_sites_e": {"Zn1": 0.12, "Zn2": -0.18, "Zn3": -0.07, "Zn4": 0.04}, "mean_basin_volumes_Å3": {"Y": 16.0, "Pt": 21.2, "Zn": 14.7}}, "structure": {"cell": {"a": 5.111, "b": 12.517, "c": 6.686, "beta": 111.79}, "sites": [["Y", "2a", 0, 0, 0], ["Pt", "2c", 0, 0, 0.5], ["Zn", "2d", 0, 0.5, 0.5], ["Zn", "4e", 0.25, 0.25, 0], ["Zn", "8j", 0.1044, 0.3903, 0.2153], ["Zn", "8j", 0.1664, 0.1766, 0.3545]], "relaxed_in": "r²SCAN", "starting_structure": "a calculated one from the Alexandria database"}, "ground_state": {"method": "r²SCAN", "program": "our DFT code", "energy_above_hull_meV_per_atom": 25, "magnetic_order": "none"}, "run_times": {"this_property": ["Our DFT code, r²SCAN single point with Bader charges (13 atoms, 450 k-points): 26 s on 16 vCPUs (AMD EPYC)."]}}